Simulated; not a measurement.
{"series": "Au through monolayer 1H-MoS₂ with one S vacancy in the upper face, under biaxial tension", "what_changes": "the strain", "about": "These values are gathered from the members' own records, and the series may have further members that aren't given here. A pair of members is compared in the methods that have both. The methods disagree on it if two put it in opposite orders, each by more than any stated margin, and it's otherwise too close to tell if one is within that margin. Signs are counted likewise. A percentage is null where the mean size is within the margin. Agreement between methods doesn't show that they're right.", "quantities": [{"quantity": "the barrier for one neutral atom to pass through, from where it lands on the upper face (0 where it falls into the opening; a low one can hide a deep trap, as it leaves out the energy to get away), in eV", "methods_and_checks": ["Plane-wave PAW DFT in our DFT code, on a neutral, free-standing sheet. r²SCAN+rVV10 (in TaS₂ and NbS₂, rev-vdW-DF2) relaxed the minima and paths, which the learned potential PET-MAD-S 1.6 proposed, and the other functionals are single points at its structures. The barriers are unchecked, as we found no measured one for a metal's passage through a known opening. Against related measurements, mostly on supported sheets or bulk crystals, r²SCAN+rVV10 missed two of our marks. Taking a top under the free atom's energy plus 0.3 eV as passable, it gave 4 of 5 reported outcomes (3 of them inferred with DFT's help), but not the only one that was blocked, Au at bilayer silica. For K on graphene it gave a binding 46% (0.46 eV) stronger, and a height just over 7% lower, than those on graphite, against marks of 25% and 7%. It met our marks on 6 bond lengths in graphene's holes (1.2% off on average; 4 are EXAFS fits of N-doped carbon powders) and on adatoms' sites and magnetism (5 of 6 right, but not Co's site). The search can miss a lower path or minimum. A second one, with other random starts and twice the effort, moved 5 of 58 random cases' barriers by over 0.1 eV: one down by 0.4 eV (53%), and four up by 8 to 14%. Another learned potential led DFT to a barrier over 0.1 eV lower in 2 of 27 (by 4 to 5%), and to such a deeper minimum in 1 of 28 (by 7% of its binding). Cells about twice as large moved 10 barriers by 0.05 eV on average (1.5% of their mean, but 45% of the smallest), and their binding energies by up to 7%, though the cases that depend most on the k-mesh weren't among them. In 4 cases VASP, on the same structures, differed by up to 0.02 eV in the barrier (at most 8%) and up to 0.13 eV in the binding energy (29% of that one)."], "members": [{"member": "0%", "r²SCAN+rVV10": 5.99, "HSE06+rVV10": 5.73, "rev-vdW-DF2": 5.91, "RPBE": 6.13}, {"member": "2%", "r²SCAN+rVV10": 5.28, "HSE06+rVV10": 5.04, "rev-vdW-DF2": 5.28, "RPBE": 5.2}, {"member": "4%", "note": "On the way from below the atom meets a trap, out of which it has to climb about 4.2 eV in r²SCAN+rVV10, more than the barrier from that side.", "r²SCAN+rVV10": 4.19, "HSE06+rVV10": 3.49, "rev-vdW-DF2": 4.35, "RPBE": 4.39}, {"member": "6%", "note": "On the way from below the atom meets a trap, out of which it has to climb about 2.5 eV in r²SCAN+rVV10, more than the barrier from that side. The highest hop stays outside the sheet, on one face, so the crossing itself is easier than the barrier. In r²SCAN+rVV10 the cell's moment is 1 μB at the upper landing and 3 at the top, so the barrier assumes that the spin changes freely on the way. In r²SCAN+rVV10 the opening holds the atom 2.8 eV more tightly than the perfect sheet does, so getting away costs more than passing.", "r²SCAN+rVV10": 2.58, "HSE06+rVV10": 2.32, "rev-vdW-DF2": 2.73, "RPBE": 2.53}], "agreement": {"margin": 0.1, "all methods": {"on_each_member's_sign": {"agree": 4, "disagree": 0}, "on_each_pair's_order": {"agree": 6, "disagree": 0}}, "HSE06+rVV10 against r²SCAN+rVV10": {"on_each_member's_sign": {"agree": 4, "disagree": 0}, "on_each_pair's_order": {"agree": 6, "disagree": 0}, "mean_difference": -0.365, "mean_absolute_difference_as_percent_of_the_mean_size": 8.1, "mean_absolute_difference_in_changes_between_members_as_percent_of_their_mean_size": 12.2}, "rev-vdW-DF2 against r²SCAN+rVV10": {"on_each_member's_sign": {"agree": 4, "disagree": 0}, "on_each_pair's_order": {"agree": 6, "disagree": 0}, "mean_difference": 0.0575, "mean_absolute_difference_as_percent_of_the_mean_size": 2.2, "mean_absolute_difference_in_changes_between_members_as_percent_of_their_mean_size": 7.7}, "RPBE against r²SCAN+rVV10": {"on_each_member's_sign": {"agree": 4, "disagree": 0}, "on_each_pair's_order": {"agree": 6, "disagree": 0}, "mean_difference": 0.0525, "mean_absolute_difference_as_percent_of_the_mean_size": 2.6, "mean_absolute_difference_in_changes_between_members_as_percent_of_their_mean_size": 9.1}}}, {"quantity": "the atom's binding energy in the deepest minimum that was found at the opening with the sheet's atoms in their places, from the free atom (positive where it binds), in eV", "methods_and_checks": ["Plane-wave PAW DFT in our DFT code, on a neutral, free-standing sheet. r²SCAN+rVV10 (in TaS₂ and NbS₂, rev-vdW-DF2) relaxed the minima and paths, which the learned potential PET-MAD-S 1.6 proposed, and the other functionals are single points at its structures. The barriers are unchecked, as we found no measured one for a metal's passage through a known opening. Against related measurements, mostly on supported sheets or bulk crystals, r²SCAN+rVV10 missed two of our marks. Taking a top under the free atom's energy plus 0.3 eV as passable, it gave 4 of 5 reported outcomes (3 of them inferred with DFT's help), but not the only one that was blocked, Au at bilayer silica. For K on graphene it gave a binding 46% (0.46 eV) stronger, and a height just over 7% lower, than those on graphite, against marks of 25% and 7%. It met our marks on 6 bond lengths in graphene's holes (1.2% off on average; 4 are EXAFS fits of N-doped carbon powders) and on adatoms' sites and magnetism (5 of 6 right, but not Co's site). The search can miss a lower path or minimum. A second one, with other random starts and twice the effort, moved 5 of 58 random cases' barriers by over 0.1 eV: one down by 0.4 eV (53%), and four up by 8 to 14%. Another learned potential led DFT to a barrier over 0.1 eV lower in 2 of 27 (by 4 to 5%), and to such a deeper minimum in 1 of 28 (by 7% of its binding). Cells about twice as large moved 10 barriers by 0.05 eV on average (1.5% of their mean, but 45% of the smallest), and their binding energies by up to 7%, though the cases that depend most on the k-mesh weren't among them. In 4 cases VASP, on the same structures, differed by up to 0.02 eV in the barrier (at most 8%) and up to 0.13 eV in the binding energy (29% of that one)."], "members": [{"member": "0%", "r²SCAN+rVV10": 3.23, "HSE06+rVV10": 3.24, "rev-vdW-DF2": 2.87, "RPBE": 1.85}, {"member": "2%", "r²SCAN+rVV10": 3.55, "HSE06+rVV10": 3.55, "rev-vdW-DF2": 3.15, "RPBE": 2.15}, {"member": "4%", "r²SCAN+rVV10": 3.84, "HSE06+rVV10": 3.85, "rev-vdW-DF2": 3.42, "RPBE": 2.43}, {"member": "6%", "r²SCAN+rVV10": 3.92, "HSE06+rVV10": 3.57, "rev-vdW-DF2": 3.88, "RPBE": 2.91}], "agreement": {"margin": 0.1, "all methods": {"on_each_member's_sign": {"agree": 4, "disagree": 0}, "on_each_pair's_order": {"agree": 4, "disagree": 1, "too_close_to_tell": 1}}, "HSE06+rVV10 against r²SCAN+rVV10": {"on_each_member's_sign": {"agree": 4, "disagree": 0}, "on_each_pair's_order": {"agree": 4, "disagree": 0, "too_close_to_tell": 2}, "mean_difference": -0.0825, "mean_absolute_difference_as_percent_of_the_mean_size": 2.5, "mean_absolute_difference_in_changes_between_members_as_percent_of_their_mean_size": 46.2}, "rev-vdW-DF2 against r²SCAN+rVV10": {"on_each_member's_sign": {"agree": 4, "disagree": 0}, "on_each_pair's_order": {"agree": 5, "disagree": 0, "too_close_to_tell": 1}, "mean_difference": -0.305, "mean_absolute_difference_as_percent_of_the_mean_size": 8.4, "mean_absolute_difference_in_changes_between_members_as_percent_of_their_mean_size": 50.0}, "RPBE against r²SCAN+rVV10": {"on_each_member's_sign": {"agree": 4, "disagree": 0}, "on_each_pair's_order": {"agree": 5, "disagree": 0, "too_close_to_tell": 1}, "mean_difference": -1.3, "mean_absolute_difference_as_percent_of_the_mean_size": 35.8, "mean_absolute_difference_in_changes_between_members_as_percent_of_their_mean_size": 51.7}}}]}